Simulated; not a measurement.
{"formula": "Sr2Mn2O5", "space_group": "Pbam", "property": "Raman spectrum", "method": {"name": "harmonic modes at Γ, from force constants by displacements in r²SCAN+U, and Raman tensors by perturbation theory in PBEsol, with Placzek's formula for a powder's areas at 532 nm and 300 K, off resonance", "program": "The DFT code, with our own scripts for the modes, their symmetries and their areas", "known_error": "In our tests on 11 magnets with a gap, ten of them with a U, half of 62 measured Raman lines were met within 1.2%, and nine in ten within 3.8%."}, "notes": ["Strongest means of largest area. Widths aren't calculated, and a narrow line may stand taller.", "At third order the DFT code takes a magnet only in a GGA without a U, whose gap is usually far too narrow, and the response may then be several times too large. So the lines' areas, the permittivity and any longitudinal frequency are unsettled, and nothing that rests on them counts as a value.", "Only a few kinds of bond are examined in naming a mode's motion, so it may also stretch others.", "Scattering by magnons is left out.", "The remaining notes are on the crystal's structure and ground state.", "In our tests on oxides, the gap in r²SCAN with a U missed measured ones by 0.5 eV on average, and was about as often too wide as too narrow.", "r²SCAN+U can choose the wrong magnetic order, or give one to a crystal that really has none."], "caution": "Some of these results are doubtful; see the notes after them.", "values": {"lines_allowed_by_symmetry": 24, "strongest_line_cm-1": null, "strongest_line_percent_of_area": null, "strongest_line_efficiency_1e-9_per_cm_per_sr": null, "total_efficiency_1e-9_per_cm_per_sr": null, "lines": [{"frequency_cm-1": 86, "symmetry": "Ag", "area_percent_of_strongest": null, "kinetic_energy_and_motion": "Sr 77%, Mn 16%"}, {"frequency_cm-1": 103, "symmetry": "B2g", "area_percent_of_strongest": null, "kinetic_energy_and_motion": "Sr 71%, Mn 17%"}, {"frequency_cm-1": 124, "symmetry": "B1g", "area_percent_of_strongest": null, "kinetic_energy_and_motion": "Sr 87%"}, {"frequency_cm-1": 127, "symmetry": "B3g", "area_percent_of_strongest": null, "kinetic_energy_and_motion": "Sr 98%"}, {"frequency_cm-1": 136, "symmetry": "Ag", "area_percent_of_strongest": null, "kinetic_energy_and_motion": "Sr 84%"}, {"frequency_cm-1": 155, "symmetry": "B1g", "area_percent_of_strongest": null, "kinetic_energy_and_motion": "Sr 91%"}, {"frequency_cm-1": 186, "symmetry": "B1g", "area_percent_of_strongest": null, "kinetic_energy_and_motion": "Mn 63%, O 25%"}, {"frequency_cm-1": 187, "symmetry": "Ag", "area_percent_of_strongest": null, "kinetic_energy_and_motion": "Mn 45%, O 39%, Sr 16%"}, {"frequency_cm-1": 190, "symmetry": "B2g", "area_percent_of_strongest": null, "kinetic_energy_and_motion": "Mn 49%, Sr 29%, O 22%"}, {"frequency_cm-1": 212, "symmetry": "B3g", "area_percent_of_strongest": null, "kinetic_energy_and_motion": "Mn 77%, O 22%"}, {"frequency_cm-1": 225, "symmetry": "Ag", "area_percent_of_strongest": null, "kinetic_energy_and_motion": "O 90%"}, {"frequency_cm-1": 245, "symmetry": "B1g", "area_percent_of_strongest": null, "kinetic_energy_and_motion": "O 62%, Mn 37%"}, {"frequency_cm-1": 263, "symmetry": "Ag", "area_percent_of_strongest": null, "kinetic_energy_and_motion": "O 50%, Mn 41%"}, {"frequency_cm-1": 316, "symmetry": "B1g", "area_percent_of_strongest": null, "kinetic_energy_and_motion": "O 79%, Mn 18%"}, {"frequency_cm-1": 324, "symmetry": "Ag", "area_percent_of_strongest": null, "kinetic_energy_and_motion": "O 65%, Mn 33%"}, {"frequency_cm-1": 344, "symmetry": "B3g", "area_percent_of_strongest": null, "kinetic_energy_and_motion": "O 89%"}, {"frequency_cm-1": 362, "symmetry": "B2g", "area_percent_of_strongest": null, "kinetic_energy_and_motion": "O 79%, Mn 21%"}, {"frequency_cm-1": 384, "symmetry": "B1g", "area_percent_of_strongest": null, "kinetic_energy_and_motion": "O 64%, Mn 33%"}, {"frequency_cm-1": 396, "symmetry": "Ag", "area_percent_of_strongest": null, "kinetic_energy_and_motion": "O 59%, Mn 37%"}, {"frequency_cm-1": 436, "symmetry": "B1g", "area_percent_of_strongest": null, "kinetic_energy_and_motion": "O 75%, Mn 23%"}, {"frequency_cm-1": 541, "symmetry": "B3g", "area_percent_of_strongest": null, "kinetic_energy_and_motion": "O 87%; stretches Mn–O"}, {"frequency_cm-1": 552, "symmetry": "B2g", "area_percent_of_strongest": null, "kinetic_energy_and_motion": "O 88%; stretches Mn–O"}, {"frequency_cm-1": 563, "symmetry": "Ag", "area_percent_of_strongest": null, "kinetic_energy_and_motion": "O 85%, Mn 15%; stretches Mn–O"}, {"frequency_cm-1": 645, "symmetry": "B1g", "area_percent_of_strongest": null, "kinetic_energy_and_motion": "O 90%; stretches Mn–O"}], "optical_modes_by_where_symmetry_allows_them": {"Raman": "8Ag + 8B1g + 4B2g + 4B3g", "infrared": "4B1u + 9B2u + 9B3u", "neither Raman nor infrared": "5Au"}, "mean_electronic_permittivity_in_PBEsol": null}, "structure": {"cell": {"a": 5.519, "b": 10.772, "c": 3.815}, "sites": [["Sr", "4g", 0.2106, 0.1358, 0], ["Mn", "4h", 0.237, 0.3792, 0.5], ["O", "2b", 0, 0, 0.5], ["O", "4g", 0.2112, 0.3961, 0], ["O", "4h", 0.0318, 0.7275, 0.5]], "relaxed_in": "r²SCAN+U (U = 1.7 eV on Mn)", "starting_structure": "a measured one from the Crystallography Open Database"}, "ground_state": {"method": "r²SCAN+U", "program": "dft", "energy_above_hull_meV_per_atom": 0, "magnetic_order": "antiferromagnetic"}, "notes_on_the_results": {"notes": ["Those differ slightly, which adds to the error of any difference between the runs, and can by itself fail a check.", "By the unsettled areas, the line of largest area, at 645 cm⁻¹ and of symmetry B1g, has an efficiency of 24172 × 10⁻⁹ per cm and steradian, and 43% of the area of all the lines. Together, they have 56169 × 10⁻⁹ per cm and steradian.", "The line at 563 cm⁻¹ is 89% as strong as the strongest, so a small error could make them change places.", "In the vibration at 645 cm⁻¹, with the largest move of an atom taken as 0.1 Å, the first-order changes of length include −0.12 to +0.12 Å for Mn–O (1.88 to 2.07 Å long, and changing most at 1.88) and −0.02 to +0.02 Å for Sr–O (2.58 to 2.80 Å long, and changing most at 2.58).", "For the three strongest lines by the unsettled areas, the sites with at least 15% of the kinetic energy are: O3 (89%) in the B1g line at 645 cm⁻¹; O3 (83%) and Mn (15%) in the Ag line at 563 cm⁻¹; O2 (44%) and Mn (41%) in the Ag line at 263 cm⁻¹. An element's sites are numbered in the structure's order.", "With a least direct gap of only 1.16 eV in PBEsol, the Raman strengths are rough, and in our test a gap of 1.2 eV gave ZnO the wrong strongest line. They grow fast as a gap narrows, so any error in the gap shows in them, and a laser of 2.33 eV that is near the real gap, or above it, gives other strengths, by resonance.", "A separate calculation of its harmonic spectrum, by frozen waves, found no imaginary mode at its own wavevectors."]}, "run_times": {"this_property": ["r²SCAN+U finite-difference Γ-point phonons with their ground state (36 atoms, 36 k-points, spin-polarised): 23 min on 16 vCPUs (AMD EPYC).", "PBEsol single point (36 atoms, 24 k-points, spin-polarised): 30 s on 4 vCPUs (Intel Xeon).", "PBEsol DFPT Raman tensors and χ⁽²⁾ with their ground state (36 atoms, 36 k-points, 480-point k-mesh for the field's response in a reduced basis, spin-polarised): 1.9 h on 32 vCPUs (Intel Xeon).", "PBEsol single point (36 atoms, 24 k-points, spin-polarised): 70 s on 4 vCPUs (Intel Xeon).", "PBEsol single point (36 atoms, 96 k-points, spin-polarised): 60 s on 16 vCPUs (Intel Xeon).", "PBEsol single point with band energies, 4 runs (36 atoms, 96 k-points, spin-polarised): from 28 s (bands at 21 k-points) to 84 s (bands at 58 k-points) on 16 vCPUs, summing to 3.7 min.", "Together these used 69 vCPU-hours."]}}